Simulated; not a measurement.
{"material": "Co(0001) on Ta₂O₅(111) (B-type pentoxide structure)", "family": "metal films on oxides and halides", "design": {"metal": "Co(0001)", "substrate": "Ta2O5(111)"}, "interface": "Co(0001) on Ta₂O₅(111) (B-type pentoxide structure)", "metal_structure": "hcp", "model": "A clean film on a clean face, at 0 K. It is strained to a common cell with at least six of its atoms to a layer, and never to a smaller one or a multiple of that, even where the two lattices match, so it usually meets the face at many different sites. The work of adhesion is the work to part them, or twice the metal's surface energy if that is less. The contact angle follows from it by the Young–Dupré equation.", "method": "r²SCAN+rVV10 with PAW at 450 eV, in the DFT code. The learned potential PET-MAD searched for the face's reconstruction and the film's placing, and DFT relaxed the lowest that it found, with the ceramic's lower half held and the film's outer layers rigid. There is no dipole correction. Each material's crystal and surface energy, and an insulator's band edges, were calculated once beforehand, and aren't among this design's timed runs.", "check_against_measurements": {"summary": "The work of adhesion was compared with published wetting, mostly read at second hand (Harding 1970, Ogino 1973, Li 1992, Gladkikh 2015, and others). Nearly all is of liquid drops, whose works were divided by 0.78, the median ratio of the liquids' measured tensions to the calculated surface energies. On 46 pairs, changes were 0.73 J/m² off, against 0.84 for predicting none, but changes of substrate alone were no better than predicting none, and Fe, Co and Ni on silica came out about 1 J/m² too low. So the least change is supported only for a change of metal. A single contact angle, fitted to all pairs, does better, at 0.60. Pairs that reacted in the laboratory were left out, though some are allowed here, such as Ti on MgO. The angle was not scored, and the height and the barrier are unchecked. Three pairs that were found later, on Y₂O₃ and BaTiO₃, were missed by 0.4 to 0.6 J/m², and leave those figures nearly as they are. Only 16 of the listed crystals were compared, so the rest are unchecked, as are films of Sb, Bi and compounds.", "properties": {"work of adhesion": {"bar": "missed, with an error in a change of 0.73 J/m² where at most 0.45 was allowed, and 73% of signs right where 80% were needed", "least_change_taken_as_resolved": "0.8 J/m²"}}, "failed": {"a work of adhesion's change between two substrates": "an error in a change of 0.68 J/m², against a bar of 0.45 and 0.60 for predicting no change"}}, "warnings": ["The pair was screened for reactions by a potential with no spin, which can miss this metal's.", "There is no Hubbard U, and no spin unless the metal is a magnet, so electrons that pass to the oxide's cations are poorly described."], "work_of_adhesion_J_per_m2": 1.23, "work_to_part_J_per_m2": 1.23, "work_to_part_before_sides_relax_J_per_m2": 2.34, "work_to_part_by_PET_MAD_J_per_m2": 1.24, "given_back_as_sides_relax_J_per_m2": {"film": 0.18, "ceramic": 0.93}, "contact_angle_degrees": 121, "metal_surface_energy_J_per_m2": 2.55, "ceramic_surface_energy_mean_of_both_faces_J_per_m2": 1.17, "first_layer_above_highest_ceramic_atom_angstrom": 1.64, "first_layer_to_nearest_ceramic_atom": {"Co–O": {"least_angstrom": 1.86, "mean_angstrom": 2.46, "film_atoms": 19, "film_atoms_near_the_least": 11, "near_means_within_angstrom": 0.35}, "Co–Ta": {"least_angstrom": 2.67, "mean_angstrom": 3.17, "film_atoms": 19, "film_atoms_near_the_least": 7, "near_means_within_angstrom": 0.35}}, "in_the_top_angstrom_of_a_cell_of_the_bare_face": "5 O and 2 Ta", "area_angstrom2": 100.1, "film_principal_strains": [0.0518, -0.0475], "angle_as_laid_between_film_shortest_in_plane_bond_and_face_shortest_repeat_degrees": 17.3, "k_mesh": [4, 2, 1], "electron_barrier_with_HSE06_edges_eV": 1.15, "ceramic_HSE06_gap_on_its_mesh_eV": 4.79, "barrier_range_over_the_middle_atoms_eV": 0.42, "barrier_definition": "The bulk's HSE06 conduction edge, lined up on the electrostatic potential at the slab's middle atoms, less the slab's r²SCAN+rVV10 Fermi level. The range is the span of those atoms' line-ups. That span is between single sites of a thin, relaxed slab, and isn't the mean's error. In 173 test designs the innermost atoms alone moved the mean by at most about 0.25 eV.", "bulk_HSE06_and_r2SCAN_edges_seconds_on_16_CPUs": 100, "crystals": ["Ta₂O₅ is indexed in C2/c, with a = 12.782 Å, b = 4.846 Å, c = 5.512 Å, β = 104.2°, as DFT relaxed it. It started from the Crystallography Open Database's entry 1528678, of Nb2O5, which PET-MAD relaxed first."], "structure_relaxed_by_PET_MAD": {"cell_angstrom": [[6.835, 0.0, 0.0], [-0.906, 14.651, 0.0], [0.0, 0.0, 27.821]], "elements": ["O", "O", "O", "O", "O", "O", "Ta", "Ta", "O", "O", "Ta", "Ta", "O", "O", "O", "O", "Ta", "Ta", "O", "O", "Ta", "Ta", "O", "O", "O", "O", "O", "O", "O", "O", "O", "O", "O", "O", "Ta", "Ta", "O", "O", "Ta", "Ta", "O", "O", "O", "O", "Ta", "Ta", "O", "O", "Ta", "Ta", "O", "O", "O", "O", "O", "O", "O", "O", "O", "O", "O", "O", "Ta", "Ta", "O", "O", "Ta", "Ta", "O", "O", "O", "O", "Ta", "Ta", "O", "O", "Ta", "Ta", "O", "O", "O", "O", "O", "O", "Co", "Co", "Co", "Co", "Co", "Co", "Co", "Co", "Co", "Co", "Co", "Co", "Co", "Co", "Co", "Co", "Co", "Co", "Co", "Co", "Co", "Co", "Co", "Co", "Co", "Co", "Co", "Co", "Co", "Co", "Co", "Co", "Co", "Co", "Co", "Co", "Co", "Co", "Co", "Co", "Co", "Co", "Co", "Co", "Co", "Co", "Co", "Co", "Co", "Co", "Co", "Co", "Co", "Co", "Co", "Co", "Co", "Co", "Co", "Co", "Co", "Co", "Co", "Co", "Co", "Co", "Co", "Co", "Co", "Co", "Co", "Co", "Co", "Co", "Co", "Co"], "positions_angstrom": [[2.643, 1.044, 5.5], [2.19, 8.37, 5.5], [-0.392, 14.304, 5.936], [0.061, 6.979, 5.936], [0.587, 2.85, 6.247], [0.134, 10.175, 6.247], [2.49, 2.67, 6.421], [2.038, 9.995, 6.421], [4.475, 2.781, 6.409], [4.022, 10.106, 6.409], [2.071, 6.576, 6.381], [1.618, 13.901, 6.381], [2.413, 4.797, 5.952], [1.961, 12.122, 5.952], [5.806, 4.953, 7.202], [5.353, 12.278, 7.202], [5.96, 3.128, 7.468], [5.508, 10.454, 7.468], [3.934, 6.97, 7.013], [3.481, 14.296, 7.013], [5.79, 6.835, 7.433], [5.337, 14.161, 7.433], [1.188, 6.394, 7.989], [0.735, 13.72, 7.989], [2.382, 2.05, 8.139], [1.929, 9.376, 8.139], [6.637, 1.28, 8.318], [6.184, 8.605, 8.318], [0.588, 3.772, 9.036], [0.135, 11.097, 9.036], [4.845, 3.111, 9.109], [4.392, 10.436, 9.109], [5.779, 6.126, 9.492], [5.326, 13.452, 9.492], [1.007, 5.528, 9.813], [0.554, 12.854, 9.813], [2.915, 5.445, 9.83], [2.462, 12.77, 9.83], [1.219, 1.891, 9.84], [0.767, 9.217, 9.84], [1.555, 0.135, 10.263], [1.102, 7.46, 10.263], [4.431, 0.711, 10.404], [3.978, 8.036, 10.404], [4.316, 6.259, 10.827], [3.874, 13.602, 10.793], [2.637, 2.676, 10.836], [2.155, 10.041, 10.855], [4.555, 2.647, 10.831], [4.066, 9.95, 10.812], [6.571, 2.063, 11.166], [6.113, 9.438, 11.108], [0.757, 5.006, 11.6], [0.219, 12.367, 11.604], [5.0, 4.377, 11.676], [4.486, 11.724, 11.658], [5.75, 6.837, 12.267], [5.219, 14.192, 12.353], [3.169, 6.177, 12.431], [2.646, 13.541, 12.41], [4.538, 1.81, 12.965], [4.096, 9.253, 12.87], [6.514, 1.273, 13.186], [6.114, 8.596, 13.075], [1.607, 1.153, 13.277], [1.203, 8.557, 13.172], [6.465, 4.997, 13.15], [5.87, 12.26, 13.147], [6.676, 3.214, 13.627], [6.224, 10.528, 13.616], [2.708, 3.71, 13.583], [2.086, 11.031, 14.214], [3.029, 1.973, 14.166], [2.66, 9.198, 14.136], [0.938, 5.818, 14.317], [0.367, 13.042, 14.345], [3.012, 5.532, 14.193], [2.387, 12.945, 14.124], [4.956, 5.316, 14.424], [4.318, 12.45, 14.396], [6.281, 0.714, 14.953], [5.828, 8.083, 14.764], [2.605, 14.694, 14.979], [3.22, 7.429, 14.676], [6.977, 12.665, 16.325], [4.468, 11.901, 16.299], [8.848, 11.054, 16.258], [7.454, 15.024, 16.629], [5.122, 14.241, 16.503], [9.345, 13.465, 16.6], [8.104, 17.286, 16.538], [5.606, 16.535, 16.459], [9.949, 15.753, 16.484], [6.22, 18.763, 16.546], [3.568, 18.022, 16.54], [6.762, 21.006, 16.31], [4.273, 20.224, 16.362], [8.591, 19.54, 16.668], [7.307, 23.434, 16.581], [4.862, 22.668, 16.532], [9.184, 21.883, 16.511], [5.47, 24.988, 16.474], [2.909, 24.212, 16.578], [7.92, 13.582, 18.427], [5.513, 12.818, 18.303], [9.854, 12.034, 18.317], [8.582, 15.894, 18.437], [6.048, 15.14, 18.443], [3.669, 14.356, 18.442], [9.134, 18.215, 18.469], [6.623, 17.441, 18.403], [4.174, 16.687, 18.366], [7.14, 19.764, 18.43], [4.751, 19.002, 18.378], [7.769, 22.032, 18.385], [5.325, 21.297, 18.329], [2.909, 20.555, 18.395], [8.351, 24.386, 18.403], [5.863, 23.636, 18.415], [3.445, 22.859, 18.412], [7.416, 11.296, 18.298], [4.036, 25.211, 18.352], [6.926, 12.616, 20.318], [4.456, 11.845, 20.318], [8.82, 11.074, 20.318], [7.502, 14.929, 20.318], [5.032, 14.158, 20.318], [9.396, 13.387, 20.318], [8.079, 17.242, 20.318], [5.608, 16.471, 20.318], [9.973, 15.7, 20.318], [6.185, 18.785, 20.318], [3.714, 18.014, 20.318], [6.761, 21.098, 20.318], [4.291, 20.327, 20.318], [8.655, 19.556, 20.318], [7.338, 23.411, 20.318], [4.867, 22.64, 20.318], [9.232, 21.869, 20.318], [5.444, 24.953, 20.318], [2.974, 24.182, 20.318], [7.942, 13.644, 22.322], [5.471, 12.873, 22.322], [9.835, 12.102, 22.322], [8.518, 15.957, 22.322], [6.048, 15.186, 22.322], [3.577, 14.415, 22.322], [9.094, 18.271, 22.322], [6.624, 17.5, 22.322], [4.154, 16.728, 22.322], [7.2, 19.813, 22.322], [4.73, 19.042, 22.322], [7.777, 22.126, 22.322], [5.307, 21.355, 22.322], [2.836, 20.584, 22.322], [8.353, 24.439, 22.322], [5.883, 23.668, 22.322], [3.413, 22.897, 22.322], [7.365, 11.331, 22.322], [3.989, 25.21, 22.322]]}, "structure_relaxed_by_DFT": {"cell_angstrom": [[6.835, 0.0, 0.0], [-0.906, 14.651, 0.0], [0.0, 0.0, 27.821]], "elements": ["O", "O", "O", "O", "O", "O", "Ta", "Ta", "O", "O", "Ta", "Ta", "O", "O", "O", "O", "Ta", "Ta", "O", "O", "Ta", "Ta", "O", "O", "O", "O", "O", "O", "O", "O", "O", "O", "O", "O", "Ta", "Ta", "O", "O", "Ta", "Ta", "O", "O", "O", "O", "Ta", "Ta", "O", "O", "Ta", "Ta", "O", "O", "O", "O", "O", "O", "O", "O", "O", "O", "O", "O", "Ta", "Ta", "O", "O", "Ta", "Ta", "O", "O", "O", "O", "Ta", "Ta", "O", "O", "Ta", "Ta", "O", "O", "O", "O", "O", "O", "Co", "Co", "Co", "Co", "Co", "Co", "Co", "Co", "Co", "Co", "Co", "Co", "Co", "Co", "Co", "Co", "Co", "Co", "Co", "Co", "Co", "Co", "Co", "Co", "Co", "Co", "Co", "Co", "Co", "Co", "Co", "Co", "Co", "Co", "Co", "Co", "Co", "Co", "Co", "Co", "Co", "Co", "Co", "Co", "Co", "Co", "Co", "Co", "Co", "Co", "Co", "Co", "Co", "Co", "Co", "Co", "Co", "Co", "Co", "Co", "Co", "Co", "Co", "Co", "Co", "Co", "Co", "Co", "Co", "Co", "Co", "Co", "Co", "Co", "Co", "Co"], "positions_angstrom": [[2.643, 1.044, 5.5], [2.19, 8.37, 5.5], [-0.392, 14.304, 5.936], [0.061, 6.979, 5.936], [0.587, 2.85, 6.247], [0.134, 10.175, 6.247], [2.49, 2.67, 6.421], [2.038, 9.995, 6.421], [4.475, 2.781, 6.409], [4.022, 10.106, 6.409], [2.071, 6.576, 6.381], [1.618, 13.901, 6.381], [2.413, 4.797, 5.952], [1.961, 12.122, 5.952], [5.806, 4.953, 7.202], [5.353, 12.278, 7.202], [5.96, 3.128, 7.468], [5.508, 10.454, 7.468], [3.934, 6.97, 7.013], [3.481, 14.296, 7.013], [5.79, 6.835, 7.433], [5.337, 14.161, 7.433], [1.188, 6.394, 7.989], [0.735, 13.72, 7.989], [2.382, 2.05, 8.139], [1.929, 9.376, 8.139], [6.637, 1.28, 8.318], [6.184, 8.605, 8.318], [0.588, 3.772, 9.036], [0.135, 11.097, 9.036], [4.845, 3.111, 9.109], [4.392, 10.436, 9.109], [5.779, 6.126, 9.492], [5.326, 13.452, 9.492], [1.007, 5.528, 9.813], [0.554, 12.854, 9.813], [2.915, 5.445, 9.83], [2.462, 12.77, 9.83], [1.219, 1.891, 9.84], [0.767, 9.217, 9.84], [1.555, 0.135, 10.263], [1.102, 7.46, 10.263], [4.431, 0.711, 10.404], [3.978, 8.036, 10.404], [4.311, 6.267, 10.848], [3.872, 13.602, 10.807], [2.633, 2.682, 10.835], [2.16, 10.038, 10.842], [4.556, 2.641, 10.837], [4.075, 9.955, 10.835], [6.579, 2.081, 11.13], [6.121, 9.44, 11.098], [0.726, 5.012, 11.578], [0.217, 12.364, 11.578], [4.987, 4.374, 11.659], [4.485, 11.73, 11.639], [5.734, 6.846, 12.274], [5.229, 14.199, 12.31], [3.134, 6.151, 12.404], [2.629, 13.577, 12.371], [4.559, 1.817, 12.893], [4.093, 9.262, 12.874], [6.532, 1.259, 13.186], [6.103, 8.607, 13.117], [1.618, 1.125, 13.224], [1.192, 8.581, 13.237], [6.428, 4.989, 13.152], [5.873, 12.285, 13.156], [6.676, 3.204, 13.605], [6.211, 10.545, 13.62], [2.693, 3.676, 13.663], [2.127, 11.067, 14.09], [3.058, 1.906, 14.096], [2.663, 9.2, 14.2], [0.929, 5.802, 14.265], [0.368, 13.12, 14.27], [2.983, 5.535, 14.178], [2.369, 12.975, 14.085], [4.92, 5.274, 14.39], [4.323, 12.553, 14.318], [6.27, 0.716, 14.92], [5.845, 8.049, 14.788], [2.651, 14.728, 14.927], [3.257, 7.418, 14.618], [7.004, 12.751, 16.389], [4.431, 12.011, 16.283], [8.808, 11.078, 16.243], [7.428, 15.118, 16.756], [5.028, 14.322, 16.634], [9.364, 13.553, 16.684], [8.028, 17.448, 16.534], [5.523, 16.664, 16.458], [9.835, 15.885, 16.58], [6.12, 18.906, 16.738], [3.601, 18.132, 16.634], [6.704, 21.194, 16.263], [4.194, 20.368, 16.462], [8.55, 19.711, 16.783], [7.252, 23.548, 16.714], [4.847, 22.779, 16.647], [9.193, 22.048, 16.552], [5.362, 25.125, 16.642], [2.901, 24.371, 16.693], [7.964, 13.445, 18.541], [5.557, 12.664, 18.347], [9.928, 11.898, 18.38], [8.605, 15.788, 18.618], [6.085, 14.999, 18.615], [3.658, 14.214, 18.611], [9.132, 18.105, 18.595], [6.668, 17.296, 18.521], [4.235, 16.551, 18.517], [7.215, 19.626, 18.664], [4.732, 18.872, 18.609], [7.807, 21.903, 18.473], [5.384, 21.178, 18.384], [2.954, 20.463, 18.573], [8.404, 24.245, 18.628], [5.923, 23.486, 18.647], [3.466, 22.737, 18.579], [7.505, 11.155, 18.472], [4.07, 25.049, 18.605], [6.874, 12.706, 20.585], [4.404, 11.935, 20.585], [8.768, 11.164, 20.585], [7.45, 15.019, 20.585], [4.98, 14.248, 20.585], [9.344, 13.477, 20.585], [8.027, 17.332, 20.585], [5.556, 16.561, 20.585], [9.921, 15.79, 20.585], [6.133, 18.874, 20.585], [3.662, 18.103, 20.585], [6.709, 21.188, 20.585], [4.239, 20.417, 20.585], [8.603, 19.646, 20.585], [7.286, 23.501, 20.585], [4.815, 22.73, 20.585], [9.18, 21.959, 20.585], [5.392, 25.043, 20.585], [2.922, 24.272, 20.585], [7.89, 13.734, 22.589], [5.419, 12.963, 22.589], [9.783, 12.192, 22.589], [8.466, 16.047, 22.589], [5.996, 15.276, 22.589], [3.525, 14.505, 22.589], [9.042, 18.36, 22.589], [6.572, 17.589, 22.589], [4.102, 16.818, 22.589], [7.148, 19.903, 22.589], [4.678, 19.132, 22.589], [7.725, 22.216, 22.589], [5.255, 21.445, 22.589], [2.784, 20.674, 22.589], [8.301, 24.529, 22.589], [5.831, 23.758, 22.589], [3.361, 22.987, 22.589], [7.313, 11.421, 22.589], [3.937, 25.3, 22.589]]}, "notes_on_the_results": {"warnings": ["Relaxed from where they part, the two sides would give 1.31 J/m². The work to part is less, since a side lies lower when it's relaxed as it was first made."]}, "run_times": ["search of a film's placings with PET-MAD (160 atoms): 248 s on 16 vCPUs (AMD EPYC).", "r²SCAN+rVV10 relaxation of a slab (160 atoms): 2,318 s on 60 vCPUs (Intel Xeon).", "r²SCAN+rVV10 relaxation of a slab, 4 runs (76 to 84 atoms): 85 to 3,589 s each on 16 vCPUs (AMD EPYC).", "r²SCAN+rVV10 levels of a slab (160 atoms): 355 s on 60 vCPUs (Intel Xeon)."]}